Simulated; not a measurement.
{"formula": "MgSiAs2", "space_group": "I-42d", "property": "vacancy", "of": {"defect": "Si vacancy", "ends_as": "As on Si's site beside a vacancy of As", "charge": 0}, "method": {"name": "r²SCAN supercell, relaxed in a fixed cell", "program": "dft", "known_error": "In 25 pure metals the vacancy's energy was 0.3 eV from the measured one on average and up to 1.1 eV off, and five vacancies other than O's in compounds with a gap were 0.2 to 1.1 eV too low; no alloy or metallic compound was checked, and of magnetic compounds only two oxides, whose O vacancies were 0.3 and 0.9 eV too high."}, "notes": ["It is in a supercell of 64 atoms that repeats every 11.8 Å.", "In the compound the chemical potential of Si is at most its element's, and wherever it is lower, the vacancy costs less by as much.", "Only the neutral defect was calculated, though in a crystal with a gap a charged one may cost less.", "The remaining notes are on the crystal's structure and ground state.", "The gap in r²SCAN is typically 20 to 30% too narrow, by our tests."], "caution": "Some of these results are doubtful; see the notes after them.", "values": {"formation_energy_with_its_atom_put_in_its_element_eV": 2.66, "element_as": "Si (space group Fd-3m)", "change_of_net_moment_muB": 0.0}, "structure": {"cell": {"a": 5.916, "c": 10.691}, "sites": [["Mg", "4a", 0, 0, 0], ["Si", "4b", 0, 0, 0.5], ["As", "8d", 0.2867, 0.25, 0.125]], "relaxed_in": "r²SCAN", "starting_structure": "a calculated one from the Materials Project"}, "ground_state": {"method": "r²SCAN", "program": "dft", "energy_above_hull_meV_per_atom": 0, "magnetic_order": "none"}, "notes_on_the_results": {"notes": ["With no atom moved, it would take 4.62 eV in a run without spin, and perhaps far less with spin.", "Relaxing moves the nearest atoms: 4 As by between 2.15 Å inwards and 0.14 Å outwards. One As atom moves into the empty site and leaves its own, so the defect is an antisite beside a vacancy of As. The distances that shorten by 0.4 Å or more, to under 3.6 Å, are 3 As–As from 3.85 to 2.46 Å and 1 Mg–Si from 3.99 to 3.05 Å.", "The crystal's gap in r²SCAN is 1.53 eV, and the vacancy leaves no level deep in it, and no free electrons or holes. Its filled levels lie up to about 0.1 eV above the valence band.", "A learned potential (PET-OMat) gave DFT its first guess. It also pushed the atoms around this vacancy to look for other minima, and the lowest that it reached in that way led DFT to the form that counts. Such a search can miss a still lower one. Four further starting structures for DFT had a new bond or two between the vacancy's anions. Those gave no clearly lower form. Also relaxed: the same site from its first guess, 1.08 eV higher (its largest move is As's 0.65 Å and its shortest new contact is As–As at 2.63 Å)."]}, "run_times": {"this_property": ["The learned potential PET-OMat, relaxations of a supercell with a vacancy (63 atoms, 1 defect position): 35 s on 16 vCPUs (AMD EPYC).", "r²SCAN relaxation in a fixed cell, 8 runs (9 k-points): from 43 s (63 atoms, 6 steps) to 2.6 min (63 atoms, 14 steps) on 16 vCPUs (AMD EPYC), summing to 12 min.", "r²SCAN single point, 16 runs (63 atoms): from 21 s (9 k-points) to 91 s (9 k-points, spin-polarised) on 16 vCPUs (AMD EPYC), summing to 16 min.", "r²SCAN single point, 2 runs (8 atoms): 5 s (128 k-points) and 8 s (72 k-points) on 4 vCPUs (Intel Xeon 6975P-C).", "Together these used 7.7 vCPU-hours.", "Its runs, timed or not, include those on the perfect crystal, but not any shared ones behind its element's energy."]}}